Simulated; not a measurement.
{"formula": "LiInS2", "space_group": "Pna2_1", "property": "the band gap in LAK, TASK, mTASK or HLE17, semilocal stand-ins for a hybrid", "method": {"name": "a meta-GGA made for gaps, starting from the crystal as relaxed in r²SCAN", "program": "VASP 6.6.1", "settings": {"functional": "LAK"}, "run_in": "LAK", "in_general": "Each meta-GGA is self-consistent on the ground state's structure and magnetic order, without spin–orbit coupling. In our tests against measured gaps, mean errors for s–p semiconductors and wide-gap insulators were: TASK +0.1 and −0.5 eV, mTASK +0.4 and +0.5, LAK −0.2 and −2.4, HLE17 −0.3 and −1.7, and r²SCAN −0.6 and −2.5. All were low for oxides with empty d shells, and TASK averaged −0.7 in oxides and fluorides. VASP gives the levels, and our own scripts find the band edges. Any check in GPAW calls Libxc through a wrapper of our own for LAK and HLE17, and makes some of its PAW files afresh."}, "structure": {"cell": {"a": 6.934, "b": 8.095, "c": 6.527}, "sites": [["Li", "4a", 0.0852, 0.1242, 0], ["In", "4a", 0.0812, 0.6256, 0.0019], ["S", "4a", 0.081, 0.6279, 0.3818], ["S", "4a", 0.083, 0.1231, 0.3751]], "relaxed_in": "r²SCAN", "starting_structure": "a measured one from the Crystallography Open Database"}, "values": {"band_gap_in_LAK_in_eV": 3.09, "excess_of_the_least_direct_gap_over_the_band_gap_in_LAK_in_eV": 0}, "notes_on_the_results": {"notes": ["Band gap in LAK, by VASP, on the structure that r²SCAN gave: 3.09 eV, direct, at Γ.", "Band gap in r²SCAN itself, by our DFT code in the ground state: 2.76 eV, direct, at Γ."]}, "run_times": {"this_calculation": ["VASP, LAK ground state and band-edge search (16 atoms, 36 k-points): 8.2 min on 16 vCPUs (AMD EPYC)."]}}